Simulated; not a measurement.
{"formula": "Pr5As2O10Cl", "space_group": "C2/m", "property": "effective masses", "method": {"name": "r²SCAN without spin–orbit coupling or phonons, as the bare bands' conductivity masses, averaged over each edge's carriers at 300 K", "program": "Our DFT code and BoltzTraP2 26.3.1"}, "notes": ["A carrier's mass is the harmonic mean over directions.", "The distance to the next band is the least at one k-point, among the states within 0.1 eV of the edge.", "Real 4f levels, which are left out, can lie within the gap, and then take the place of a band edge.", "Coordinates of k are in the reciprocal axes of the conventional cell.", "The remaining notes are on the crystal's structure and ground state.", "Pr is calculated as trivalent, with its 4f electrons held in the core, so their moment and levels are left out. Its PAW file is pslibrary's, regenerated with an added f projector that was set by agreement with VASP.", "Pr's filled 4f level can really lie above the anions' bands, and narrow the gap greatly.", "The gap in r²SCAN is usually too narrow, unless a real 4f level lies inside it."], "caution": "Some of these results are doubtful; see the notes after them.", "structure": {"cell": {"a": 12.607, "b": 5.738, "c": 9.162, "beta": 116.93}, "sites": [["Pr", "2a", 0, 0, 0], ["Pr", "4i", 0.2515, 0, 0.8687], ["Pr", "4i", 0.5023, 0, 0.2944], ["As", "4i", 0.2165, 0, 0.3901], ["O", "4i", 0.3574, 0, 0.3936], ["O", "8j", 0.1197, 0.2539, 0.9158], ["O", "8j", 0.143, 0.2322, 0.2485], ["Cl", "2c", 0, 0, 0.5]], "relaxed_in": "r²SCAN", "starting_structure": "a calculated one from the Materials Project"}, "values": {"electron_mass_mₑ": 0.83, "electron_masses_by_direction_mₑ": {"along c": 0.72, "normal to the bc plane": 0.87, "along b": 0.93}, "electron_density_of_states_mass_mₑ": 0.8, "effective_density_of_conduction_states_at_300_K_per_cm3": 1.8e+19, "conduction_bottom_at": "Γ", "distance_to_the_next_conduction_band_eV": 0.41, "hole_mass_mₑ": 4.9, "hole_masses_by_direction_mₑ": {"along c": 2.9, "normal to the bc plane": 7.4, "along b": 7.8}, "hole_density_of_states_mass_mₑ": 7.4, "effective_density_of_valence_states_at_300_K_per_cm3": 5.1e+20, "valence_top_at": "zone-boundary point k = (0.5, 0.5, 0)", "distance_to_the_next_valence_band_eV": 0.17}, "ground_state": {"method": "r²SCAN", "program": "our DFT code", "energy_above_hull_meV_per_atom": 0, "magnetic_order_without_4f_moments": "none"}, "notes_on_the_results": {"on_the_method": {"known_error": "We have no test on bands as narrow as its holes', whose masses depend strongly on the functional, and whose real carriers often hop as small polarons."}}, "run_times": {"this_property": ["Our DFT code, r²SCAN single point with band energies, 5 runs (18 atoms, 36 k-points): from 8 s (bands at 57 k-points) to 23 s (bands at 320 k-points) on 16 vCPUs (AMD EPYC), summing to 79 s.", "BoltzTraP2, band interpolation and Boltzmann transport (18 atoms, 4 bands, 456 irreducible k-points): 4 s on 4 vCPUs (AMD EPYC).", "Together these used 21 vCPU-minutes."]}}